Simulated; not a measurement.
{"formula": "Mn3Nb6O11", "space_group": "P-3m1", "property": "altermagnetism and spin splitting", "method": {"name": "r²SCAN+U (U = 1.7 eV on Mn)", "program": "dft", "known_error": "Its classing of a given order agreed with a second analysis for all 137 antiferromagnets in our tests, so it is as sure as the calculated order and structure."}, "notes": ["These values belong to the calculated collinear order, which may well not be the real one, and another order would have others.", "The remaining notes are on the crystal's structure and ground state.", "In our tests on oxides of divalent Mn or Ni, the gap in r²SCAN with a U was mostly too narrow, by up to 1.8 eV.", "r²SCAN+U can choose the wrong magnetic order, or give one to a crystal that really has none."], "caution": "The crystal's structure or ground state is in some doubt; see the notes after the results.", "values": {"is_altermagnet": false, "largest_spin_moment_within_a_sphere_μB": 4.21}, "structure": {"cell": {"a": 6.086, "c": 7.646}, "sites": [["Mn", "1a", 0, 0, 0], ["Mn", "2d", "1/3", "2/3", 0.0697], ["Nb", "6i", 0.1543, 0.8457, 0.6486], ["O", "2d", "1/3", "2/3", 0.8029], ["O", "3f", 0.5, 0, 0.5], ["O", "6i", 0.1566, 0.8434, 0.1841]], "relaxed_in": "r²SCAN+U (U = 1.7 eV on Mn)", "starting_structure": "a calculated one from the Materials Project"}, "ground_state": {"method": "r²SCAN+U", "program": "dft", "energy_above_hull_meV_per_atom": 0, "magnetic_order": "antiferromagnetic", "kind_of_order_is_decided_in_this_method": false}, "notes_on_the_results": {"notes": ["In the calculated order, spins are opposed in all of the Mn1–Mn2 pairs at 3.55 Å and in none of the Mn2–Mn2 pairs at 3.67 Å. An element's sites are numbered as they come in the structure. The real crystal's pattern can be another.", "It isn't an altermagnet, since a translation takes one spin's atoms to the other's, which makes the two spins' bands the same at every k-point. None of the orders that were searched is one.", "The remaining notes are on the crystal's structure and ground state.", "The lowest calculated mixture of competing phases rests on the fitted energy of Mn, with which that metal's compounds are usually off by 0.1 eV for each of its atoms, and seldom by over 0.3. Alloys and other metal-rich compounds of Mn are left out in r²SCAN+U, and one of them might lower the mixture.", "The magnetic order is undecided, since the lowest states are too close to rank with confidence.", "The gap depends on the order: in r²SCAN+U and on the same k-points, another state, with a net moment of 5.0 μB per formula unit, has a gap that is 0.11 eV narrower."]}}